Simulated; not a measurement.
{"material": "A free film of polar orthorhombic (Pca2₁) Hf0.5Zr0.5O2 with (100) faces, 6 layers of cations thick, in a 1×2 cell, at its crystal's own lattice, bare, doped with 1 × (1 Zn for Hf and 1 O vacancy) in the cell", "series": ["A free film of polar orthorhombic (Pca2₁) Hf0.5Zr0.5O2 with (100) faces, 6 layers of cations thick, in a 1×2 cell, at its crystal's own lattice, bare, doped with 1 × (a dopant's neutral group) in the cell. What changes is the dopant.", "A free film of Hf0.5Zr0.5O2, 6 layers of cations thick, with 4 in each, at its crystal's own lattice, doped with 1 × (1 Zn for Hf and 1 O vacancy) in the cell. What changes is the phase and its face.", "A free film of a compound in the phase polar orthorhombic (Pca2₁) with (100) faces, 6 layers of cations thick, in a 1×2 cell, at its crystal's own lattice, bare, doped with 1 × (1 Zn for the host's cation and 1 O vacancy) in the cell. What changes is the compound."], "method": "Plane-wave PAW DFT in VASP 6.6.1, with static nuclei and a 600 eV cutoff, on a neutral periodic film of Zr12Hf11ZnO47 with 14 Å of vacuum and a dipole correction. It was cut from the crystal's r²SCAN+rVV10 structure (indexed on a cell of 5.248, 5.039 and 5.061 Å at 90.0°, 90.2° and 90.0°), with a face of 5.039 × 10.123 Å at 90.0°. Hf and Zr fill alternate planes, which cross the film. Energies are on a 2×1 k-mesh that is shifted off Γ. Levels are on a 2×1 one with Γ, which can miss a band's edge, and so are HSE06's energies, as differences from r²SCAN+rVV10's. One-shot HSE06 is HSE06's energy and levels on r²SCAN+rVV10's orbitals, without self-consistency. There is no vibrational energy, substrate or electrode. The cell has 24 cation sites, 4 in each layer, so the dopants aren't dilute. At each depth the learned potential PET-MAD, with an electrostatic term of ours, searched their sites and surroundings, from the undoped film's r²SCAN+rVV10 structure. The dopants stay in the named layers of cations, or for an anion beside them, and anything that only balances their charge may lie about a layer further. The middle is only 2 layers under a face's, so it isn't the bulk. It is both central layers, which dopants may share, so the sign of the vacuum's step there can depend on which the search took. A dopant may also take a Zr's place, and that Zr then takes a nearby Hf's in its layer. r²SCAN+rVV10 relaxed the lowest few, with every atom free and steps from PET-MAD, and the other functionals' values are single points on the lowest that keeps the phase, or failing that the lowest. For the solution energy the undoped film takes up 1 cation of wurtzite ZnO and gives off 1 cation of monoclinic HfO2. By our own mark, a doped film keeps its phase if the bonds of the half of its cations that lie furthest from the dopants are, as vectors, within 0.16 Å of the undoped film's on average.", "known_errors": ["r²SCAN+rVV10's segregation energies, against 4 estimated from annealed surfaces (Y in ZrO2 and Al2O3, Ca in MgO and Mg in Al2O3): 143% off on average (our mark is 50%), and 3 are too large in size; 4 of 4 have the right sign. This missed our marks. Their trends across dopants, and the solution energies, are unchecked.", "The crystals' ionisation energies in HSE06, one-shot or self-consistent, against 9 from photoemission on oxides and GaN: 7% off on average (our mark is 10%), and 3 are too large in size; the changes between them are 71% off (mark 50%), and 24 of 27 go the right way. This missed our marks.", "A search with twice the effort, from another seed, found a lower form, by over 0.05 eV a cell, in 3 of 35 of the dopants' depths that keep their phase. The largest gain was 1.05 eV a cell, or 70% of their mean solution energy.", "In PBEsol, Quantum ESPRESSO's energies for each area differ from VASP's by 1.1% on average, in 82 of our bare films.", "On average over the 306 of our bare Hf0.5Zr0.5O2 films that had both, one-shot HSE06 differs from self-consistent HSE06 by 0.2% in the energy for each area, +0.05 eV (+0.6%) in the ionisation energy and +0.13 eV (+2.4%) in the gap.", "A dopant's own empty level may be further off. One-shot gaps are wider than self-consistent ones by 10% in TiO2, 32% in CeO2, and within 5% of them in our other compounds that had both.", "A doped film often has several nearly tied forms, and which is lowest can change the vacuum's step by 1 eV, or as much as its whole size."], "doubts": ["Some of these results are doubtful; see the notes after them."], "thickness_at_the_crystal's_density_nm": 1.57, "segregation_energy_eV_per_Zn": {"about": "The film's energy with the dopants there, over that with them in its middle.", "in the top layer": {"r²SCAN+rVV10": -1.676, "r²SCAN": -1.539, "PBEsol": -1.557, "LDA": -1.757, "one-shot HSE06": -1.506, "methods_agree_on_the_sign": "yes"}, "in the second layer": {"r²SCAN+rVV10": -0.536, "r²SCAN": -0.472, "PBEsol": -0.593, "LDA": -0.736, "one-shot HSE06": -0.554, "methods_agree_on_the_sign": "yes"}}, "about_the_edges": "Against the vacuum beside each face. The film's own edges are its last filled and first empty levels, wherever in the film they lie.", "the_undoped_film's_own_edges_eV": {"r²SCAN+rVV10": {"top": {"ionisation_energy": 7.39, "electron_affinity": 3.5}, "bottom": {"ionisation_energy": 7.58, "electron_affinity": 3.69}, "gap": 3.89}, "one-shot HSE06": {"top": {"ionisation_energy": 8.16, "electron_affinity": 3.04}, "bottom": {"ionisation_energy": 8.35, "electron_affinity": 3.23}, "gap": 5.12}}, "about_the_sites": "Coordinations are Hoppe's effective ones, with their weighted bond lengths, and charges are Bader's. A vacancy's place is the undoped film's O site that is left over when the others are paired with the doped film's anions. Those often move so that two or more sites share the vacancy, and another of them, a few Å away, could then as well have been given.", "with_the_dopants": {"in the top layer": {"search": "PET-MAD relaxed 685 starts, of which 52 left the phase, and r²SCAN+rVV10 relaxed 3. Of PET-MAD's starts, 6 came from the forms that like dopants or hosts take. The others ended +0.01 and +0.01 eV from this one.", "r²SCAN+rVV10_change_in_the_bonds_far_from_them_A": 0.02, "that_change_in_each_layer_from_the_top_A": [0.61, 0.25, 0.09, 0.02, 0.01, 0.01], "solution_energy_eV_per_Zn": {"r²SCAN+rVV10": -0.071, "r²SCAN": -0.038, "PBEsol": -0.148, "LDA": -0.264, "one-shot HSE06": -0.083, "methods_agree_on_the_sign": "yes"}, "change_from_the_undoped_film_in_the_top's_vacuum_over_the_bottom's_eV": {"r²SCAN+rVV10": 0.0, "r²SCAN": 0.0, "PBEsol": -0.01, "LDA": 0.0}, "the_film's_own_edges_eV": {"r²SCAN+rVV10": {"top": {"ionisation_energy": 7.4, "electron_affinity": 3.31}, "bottom": {"ionisation_energy": 7.59, "electron_affinity": 3.5}, "gap": 4.09}, "one-shot HSE06": {"top": {"ionisation_energy": 8.17, "electron_affinity": 2.84}, "bottom": {"ionisation_energy": 8.36, "electron_affinity": 3.03}, "gap": 5.33}}, "r²SCAN+rVV10_sites": [{"what": "Zn", "depth_under_the_top_layer_A": 0.11, "coordination": 3.4, "bond_A": 1.926, "bader_charge_e": 1.27}, {"what": "O vacancy", "depth_under_the_top_layer_A": -1.16, "distances_to_those_before_A": [2.73]}]}, "in the second layer": {"search": "PET-MAD relaxed 621 starts, of which 87 left the phase, and r²SCAN+rVV10 relaxed 6. Of PET-MAD's starts, 11 came from the forms that like dopants or hosts take. The others ended +0.01, +0.03, +0.22, +0.25 and +0.38 eV from this one.", "r²SCAN+rVV10_change_in_the_bonds_far_from_them_A": 0.12, "that_change_in_each_layer_from_the_top_A": [0.68, 0.67, 0.43, 0.18, 0.09, 0.05], "solution_energy_eV_per_Zn": {"r²SCAN+rVV10": 1.069, "r²SCAN": 1.03, "PBEsol": 0.816, "LDA": 0.757, "one-shot HSE06": 0.869, "methods_agree_on_the_sign": "yes"}, "change_from_the_undoped_film_in_the_top's_vacuum_over_the_bottom's_eV": {"r²SCAN+rVV10": 0.4, "r²SCAN": 0.4, "PBEsol": 0.35, "LDA": 0.35}, "the_film's_own_edges_eV": {"r²SCAN+rVV10": {"top": {"ionisation_energy": 7.81, "electron_affinity": 3.65}, "bottom": {"ionisation_energy": 7.6, "electron_affinity": 3.44}, "gap": 4.16}, "one-shot HSE06": {"top": {"ionisation_energy": 8.58, "electron_affinity": 3.19}, "bottom": {"ionisation_energy": 8.37, "electron_affinity": 2.98}, "gap": 5.39}}, "r²SCAN+rVV10_sites": [{"what": "Zn", "depth_under_the_top_layer_A": 2.91, "coordination": 3.8, "bond_A": 1.94, "bader_charge_e": 1.32}, {"what": "O vacancy", "depth_under_the_top_layer_A": 1.45, "distances_to_those_before_A": [2.38]}]}, "in the middle": {"search": "PET-MAD relaxed 692 starts, of which 455 left the phase, and r²SCAN+rVV10 relaxed 3. Of PET-MAD's starts, 9 came from the forms that like dopants or hosts take. The others ended -0.45 (out of the phase) and +0.27 eV from this one.", "r²SCAN+rVV10_change_in_the_bonds_far_from_them_A": 0.13, "that_change_in_each_layer_from_the_top_A": [0.4, 0.52, 0.56, 0.14, 0.06, 0.03], "solution_energy_eV_per_Zn": {"r²SCAN+rVV10": 1.605, "r²SCAN": 1.502, "PBEsol": 1.409, "LDA": 1.493, "one-shot HSE06": 1.423, "methods_agree_on_the_sign": "yes"}, "change_from_the_undoped_film_in_the_top's_vacuum_over_the_bottom's_eV": {"r²SCAN+rVV10": -0.07, "r²SCAN": -0.07, "PBEsol": -0.06, "LDA": -0.06}, "the_film's_own_edges_eV": {"r²SCAN+rVV10": {"top": {"ionisation_energy": 7.34, "electron_affinity": 3.55}, "bottom": {"ionisation_energy": 7.59, "electron_affinity": 3.81}, "gap": 3.79}, "one-shot HSE06": {"top": {"ionisation_energy": 8.11, "electron_affinity": 3.06}, "bottom": {"ionisation_energy": 8.37, "electron_affinity": 3.32}, "gap": 5.05}}, "r²SCAN+rVV10_sites": [{"what": "Zn", "depth_under_the_top_layer_A": 5.45, "coordination": 3.7, "bond_A": 1.947, "bader_charge_e": 1.32}, {"what": "O vacancy", "depth_under_the_top_layer_A": 4.57, "distances_to_those_before_A": [2.38]}]}}, "r²SCAN+rVV10_structure_with_the_dopants_in_the_top_layer": {"cell_A": [[5.039, 0.0, 0.0], [0.0, 10.123, 0.0], [0.0, 0.0, 29.3]], "fractional_positions": {"O": "0.4447 0.4649 0.7608; 0.0453 0.7333 0.7597; 0.9066 0.2282 0.7556; 0.9296 0.5066 0.7009; 0.1185 0.9722 0.6994; 0.5272 0.7234 0.6959; 0.4544 0.2253 0.6823; 0.6082 0.9662 0.6709; 0.4505 0.4835 0.6708; 0.0172 0.7418 0.6654; 0.9429 0.2691 0.6622; 0.0777 0.0389 0.6112; 0.0410 0.5236 0.6080; 0.5405 0.7385 0.6010; 0.5242 0.2390 0.5918; 0.5240 0.4896 0.5843; 0.5335 0.9897 0.5841; 0.0673 0.7886 0.5740; 0.0445 0.2760 0.5698; 0.9349 0.0348 0.5198; 0.9424 0.5391 0.5195; 0.4685 0.7365 0.5078; 0.4595 0.2377 0.5042; 0.4643 0.9884 0.4951; 0.4676 0.4890 0.4942; 0.9380 0.7850 0.4815; 0.9322 0.2861 0.4795; 0.0551 0.0367 0.4293; 0.0528 0.5365 0.4290; 0.5284 0.7388 0.4175; 0.5309 0.2382 0.4158; 0.5276 0.9897 0.4038; 0.5259 0.4898 0.4030; 0.0568 0.7838 0.3909; 0.0590 0.2837 0.3898; 0.9503 0.0299 0.3380; 0.9515 0.5296 0.3377; 0.4789 0.7377 0.3289; 0.4772 0.2377 0.3279; 0.4752 0.9887 0.3092; 0.4766 0.4883 0.3086; 0.9573 0.7715 0.3009; 0.9554 0.2718 0.3000; 0.9943 0.0026 0.2450; 0.9955 0.5036 0.2448; 0.4912 0.7356 0.2399; 0.4898 0.2343 0.2392", "Hf": "0.2538 0.5968 0.7253; 0.7303 0.6020 0.6417; 0.7334 0.1191 0.6345; 0.2582 0.6172 0.5530; 0.2641 0.1092 0.5486; 0.7325 0.6137 0.4609; 0.7298 0.1129 0.4602; 0.2591 0.6154 0.3700; 0.2616 0.1151 0.3697; 0.7382 0.6194 0.2777; 0.7364 0.1194 0.2774", "Zr": "0.6927 0.3535 0.7229; 0.8420 0.8428 0.7173; 0.2888 0.8785 0.6372; 0.2513 0.3555 0.6283; 0.7412 0.8589 0.5419; 0.7304 0.3656 0.5387; 0.2608 0.8633 0.4505; 0.2615 0.3633 0.4495; 0.7380 0.8648 0.3601; 0.7370 0.3644 0.3596; 0.2519 0.8643 0.2703; 0.2524 0.3640 0.2699", "Zn": "0.1581 0.1537 0.7167"}}, "notes_on_the_results": {"doubts": ["PET-MAD hasn't shown that the film with the dopants in the second layer returns to its phase with the host's own atoms put back, so its values may include a lasting rearrangement of the host.", "The film with the dopants in the middle is only metastable. Another, in which the bonds far from them change by 0.39 Å, lies 0.45 eV a cell lower in r²SCAN+rVV10. No barrier towards the lower film was calculated, so this one may only rest on a shoulder on the way there.", "With the dopants in the middle, the bonds of a face's layer change by 0.40 Å, though the film passes our mark, so the values that count from it include that rearrangement.", "The undoped film may have such a lower form too, whether or not its own record has found one, so this doesn't show that the dopants cause it."]}, "run_times": ["a crystal's r²SCAN+rVV10 relaxation in VASP, with steps from PET-MAD, 2 runs (12 atoms): 281 to 473 s each on 16 vCPUs (AMD EPYC, Intel Xeon).", "a search of the faces with the learned potential PET-MAD, 4 runs (36 to 72 atoms): 195 to 496 s each on 16 vCPUs (AMD EPYC, Intel Xeon).", "a film's r²SCAN+rVV10 relaxation in VASP, with steps from PET-MAD, 19 runs (36 to 72 atoms): 745 to 2,270 s each on 16 vCPUs (AMD EPYC, Intel Xeon).", "a search of the dopants' sites with the learned potential PET-MAD, 12 runs (71 atoms): 212 to 589 s each on 32 vCPUs (AMD EPYC, Intel Xeon).", "a search of the dopants' sites with the learned potential PET-MAD, 5 runs (71 atoms): 28 to 140 s each on 8 vCPUs (AMD EPYC, Intel Xeon).", "a film's single points in VASP, in r²SCAN+rVV10, r²SCAN, PBEsol and the LDA, with Bader's charges by critic2, 4 runs (71 to 72 atoms): 1,532 to 2,176 s each on 16 vCPUs (AMD EPYC).", "a film's one-shot HSE06 single point in VASP, after one in r²SCAN+rVV10, 4 runs (71 to 72 atoms): 1,021 to 1,448 s each on 16 vCPUs (AMD EPYC, Intel Xeon).", "a crystal's single points in VASP, in r²SCAN+rVV10, r²SCAN, PBEsol and the LDA, with Bader's charges by critic2, 2 runs (4 to 24 atoms): 147 to 302 s each on 8 vCPUs (AMD EPYC).", "a crystal's one-shot HSE06 single point in VASP, after one in r²SCAN+rVV10 (24 atoms): 170 s on 16 vCPUs (AMD EPYC).", "a crystal's r²SCAN+rVV10 relaxation in VASP, with steps from PET-MAD (4 atoms): 177 s on 8 vCPUs (AMD EPYC).", "a crystal's one-shot HSE06 single point in VASP, after one in r²SCAN+rVV10, 2 runs (4 to 12 atoms): 64 to 135 s each on 8 vCPUs (AMD EPYC).", "a crystal's single points in VASP, in r²SCAN+rVV10, r²SCAN, PBEsol and the LDA, with Bader's charges by critic2 (12 atoms): 176 s on 16 vCPUs (AMD EPYC)."]}